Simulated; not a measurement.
{"formula": "CrTa2SeS5", "space_group": "Cm", "property": "electric field gradients and quadrupole couplings", "method": {"name": "r²SCAN+rVV10", "program": "dft", "known_error": "In our tests on 74 crystals, none a known magnet or with a U, 83 quadrupole couplings lay typically 10% from the measured ones, but small ones can be far off, and in four salts with nearly degenerate d orbitals Fe's Mössbauer splittings were mostly 1.6 to 3 times too large."}, "notes": ["The gradients are for atoms at rest. Vzz is the tensor's principal value of largest size. A coupling is the size of eQVzz/h, for the isotope's tabulated quadrupole moment Q (Stone, IAEA, INDC(NDS)-0833, 2021). A site's number counts its element's sites in the structure's order.", "Spin–orbit coupling is left out, which can move the gradients at and beside Ta. In our tests it moved some heavy elements' by next to nothing, and Bi's in Bi₂Se₃ by over half.", "The gradients are those of the magnetic state, whose order, uneven filling of the orbitals or slight distortion can give a site a gradient or an asymmetry that the structure's symmetry forbids. Where it makes a site's atoms differ, the largest is given. An NQR line leaves out the hyperfine field of that order, which would split it.", "The remaining notes are on the crystal's structure and ground state.", "Without a U, r²SCAN+rVV10 can turn an insulating sulfide or selenide with moments into a metal, as r²SCAN did GaV₄S₈ in our tests, though most such metals had no gap in HSE06 either.", "r²SCAN+rVV10 can give a metal moments that are too large, or that the real one lacks, and can choose the wrong order."], "caution": "Some of these results are doubtful; see the notes after them.", "structure": {"cell": {"a": 5.733, "b": 9.892, "c": 6.466, "beta": 106.59}, "sites": [["Cr", "2a", 0, 0, 0], ["Ta", "4b", 0.0068, 0.3314, -0.0002], ["Se", "2a", 0.2432, 0, 0.7288], ["S", "2a", 0.4066, 0, 0.2376], ["S", "4b", 0.2625, 0.3369, 0.7543], ["S", "4b", 0.4198, 0.3364, 0.2457]], "relaxed_in": "r²SCAN+rVV10", "starting_structure": "a calculated one, made by putting other elements into a structure from the Materials Project or the Crystallography Open Database and relaxing it with the learned potential PET-OMat"}, "values": {"sites": {"Cr": {"Vzz_1e21_V_per_m2": 0.54, "asymmetry": 0.32, "isotope": "53Cr", "quadrupole_coupling_size_MHz": 1.95, "highest_NQR_line_MHz": 0.994}, "Ta": {"Vzz_1e21_V_per_m2": -22.9, "asymmetry": 0.17, "isotope": "181Ta", "quadrupole_coupling_size_MHz": 1753, "highest_NQR_line_MHz": 374}, "Se": {"Vzz_1e21_V_per_m2": 14.2, "asymmetry": 0.33}, "S1": {"Vzz_1e21_V_per_m2": 5.52, "asymmetry": 0.59, "Vzz_axis": "at 23° to its shortest bond (to Cr)", "isotope": "33S", "quadrupole_coupling_size_MHz": 9.27, "highest_NQR_line_MHz": 4.9}, "S2": {"Vzz_1e21_V_per_m2": 6.07, "asymmetry": 0.7, "Vzz_axis": "at 25° to its shortest bond (to Cr)", "isotope": "33S", "quadrupole_coupling_size_MHz": 10.2, "highest_NQR_line_MHz": 5.49}, "S3": {"Vzz_1e21_V_per_m2": 5.63, "asymmetry": 0.59, "Vzz_axis": "at 25° to its shortest bond (to Cr)", "isotope": "33S", "quadrupole_coupling_size_MHz": 9.45, "highest_NQR_line_MHz": 4.99}}}, "ground_state": {"method": "r²SCAN+rVV10", "program": "dft", "energy_above_hull_meV_per_atom": 72, "magnetic_order": "ferromagnetic", "kind_of_order_is_decided_in_this_method": false}, "notes_on_the_results": {"notes": ["By Löwdin's projections, S1's p orbital along the axis of Vzz holds 1.41 electrons, and the two across it 1.52 each on average; S2's p orbital along the axis of Vzz holds 1.40 electrons, and the two across it 1.52 each on average; S3's p orbital along the axis of Vzz holds 1.41 electrons, and the two across it 1.52 each on average. These counts move charge from anions to cations, so they compare only between sites with like neighbours, and to about 0.03 electron. In our tests an imbalance of under 0.2 electron followed the gradient poorly.", "At Cr, Ta and Se, a coarser mesh of k-points may change the gradient by up to a quarter, or by 0.04 × 10²¹ V/m² where it is small.", "The remaining notes are on the crystal's structure and ground state.", "The magnetic order is undecided, since the lowest states are too close to rank with confidence."]}, "run_times": {"this_property": ["r²SCAN+rVV10 single point with electric field gradients, 2 runs (9 atoms, spin-polarised): 79 s (1,089 k-points) and 2.8 min (2,352 k-points) on 16 vCPUs (AMD EPYC).", "r²SCAN+rVV10 single point (9 atoms, 768 k-points, spin-polarised): 90 s on 16 vCPUs (AMD EPYC).", "Together these used 89 vCPU-minutes."]}}